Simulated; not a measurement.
{"formula": "CuZrF6·4H2O", "space_group": "P2_1/c", "property": "dielectric response", "method": {"name": "r²SCAN+rVV10 finite displacements for the vibrations and the Born charges, by forces and Berry phases, and HSE06 perturbation theory for the electronic permittivity, at 0 K, in its magnetic order", "program": "dft", "known_error": "In our tests of this method on magnetic insulators in which HSE06 gave a value, most of them with a U, the electronic permittivity was typically 5% from the measured one (12 crystals, whose mean errors reached 10%), and the static one typically 7% (15, many measured at room temperature, whose mean errors reached 21%), but no tested crystal was molecular or hydrogen-bonded or was made of layers or chains."}, "notes": ["Perturbation theory here doesn't take r²SCAN with spin, so the electronic permittivity is HSE06's, on the same structure.", "Harmonic stretches of bonds to H lie several per cent above the real ones.", "Any group that turns in the real crystal, and would add to the static permittivity, is held here in one orientation.", "The indices and the reflectance, at normal incidence, hold well below the gap and above the vibrations, and the polarisability is by Clausius and Mossotti's relation. A single permittivity is a mean over directions, and the single index and the reflectance follow from the mean electronic permittivity. The principal indices are listed lowest first, and the birefringence is their spread.", "Tensors have x along a and y in the plane of a and b, and a Born tensor is that of the atom at its site's listed position, with a row for each direction of the field. An element's sites are numbered in the structure's order.", "The listed frequencies are harmonic, at Γ and transverse, with each degenerate set given once. Stability away from Γ wasn't calculated.", "The remaining notes are on the crystal's structure and ground state.", "Without a U, the gap in r²SCAN+rVV10 of a compound with moments on an open d shell can be several times too narrow.", "r²SCAN+rVV10 can choose the wrong magnetic order, or give one to a crystal that really has none."], "caution": "The crystal's structure or ground state is in some doubt; see the notes after the results.", "structure": {"cell": {"a": 5.457, "b": 9.867, "c": 7.473, "beta": 104.26}, "sites": [["Cu", "2a", 0, 0, 0], ["Zr", "2d", 0.5, 0, 0.5], ["O", "4e", 0.1179, 0.1596, 0.8887], ["O", "4e", 0.2491, 0.6214, 0.4302], ["H", "4e", 0.2139, 0.22, 0.9843], ["H", "4e", 0.2214, 0.1485, 0.7995], ["H", "4e", 0.2252, 0.6322, 0.2968], ["H", "4e", 0.238, 0.7125, 0.4796], ["F", "4e", 0.2574, 0.0617, 0.2704], ["F", "4e", 0.2375, 0.6245, 0.0626], ["F", "4e", 0.3825, 0.1553, 0.6363]], "relaxed_in": "r²SCAN+rVV10", "starting_structure": "a calculated one from the Materials Project"}, "values": {"static_permittivity": 6.42, "electronic_permittivity": 2.17, "ionic_permittivity": 4.25, "refractive_index": 1.47, "principal_refractive_indices": [1.445, 1.483, 1.49], "birefringence": 0.045, "reflectance_below_the_gap": 0.037, "electronic_polarisability_Å3_per_formula_unit": 13.1, "static_permittivity_tensor": [[5.93, 0, -0.93], [0, 7.26, 0], [-0.93, 0, 6.06]], "electronic_permittivity_tensor": [[2.13, 0, -0.06], [0, 2.2, 0], [-0.06, 0, 2.18]], "born_charges_e": [{"site": "Cu", "mean": 1.93, "tensor": [[1.89, 0.04, -0.01], [0.02, 1.97, -0.02], [-0.04, 0.17, 1.92]]}, {"site": "Zr", "mean": 4.62, "tensor": [[4.57, -0.12, 0.05], [0.08, 4.62, -0.09], [0.07, -0.16, 4.66]]}, {"site": "O1", "mean": -0.96, "tensor": [[-0.89, -0.17, 0.15], [-0.22, -0.99, -0.03], [0.26, 0, -0.99]]}, {"site": "O2", "mean": -0.93, "tensor": [[-0.86, -0.29, 0.2], [-0.16, -1.0, -0.07], [0.1, -0.06, -0.94]]}, {"site": "H1", "mean": 0.58, "tensor": [[0.42, 0.13, 0.22], [0.14, 0.77, 0.38], [0.09, 0.17, 0.53]]}, {"site": "H2", "mean": 0.61, "tensor": [[0.72, -0.06, -0.41], [-0.04, 0.29, 0], [-0.44, 0.05, 0.83]]}, {"site": "H3", "mean": 0.57, "tensor": [[0.46, -0.04, -0.33], [-0.05, 0.3, 0.01], [-0.13, 0.06, 0.94]]}, {"site": "H4", "mean": 0.58, "tensor": [[0.34, 0.14, 0.08], [-0.06, 0.99, 0.3], [0.02, 0.22, 0.4]]}, {"site": "F1", "mean": -1.22, "tensor": [[-1.0, 0.12, -0.64], [0.14, -0.79, 0.23], [-0.63, 0.2, -1.85]]}, {"site": "F2", "mean": -1.24, "tensor": [[-1.3, 0.58, 0.33], [0.52, -1.41, -0.03], [0.3, -0.07, -1.01]]}, {"site": "F3", "mean": -1.26, "tensor": [[-1.13, 0.45, 0.39], [0.44, -1.45, -0.21], [0.43, -0.28, -1.2]]}], "infrared_active_frequencies_cm-1": [49, 51, 60, 80, 98, 98, 110, 113, 118, 121, 127, 139, 148, 150, 155, 164, 169, 182, 184, 192, 208, 212, 222, 235, 236, 263, 268, 283, 290, 443, 449, 453, 453, 456, 462, 483, 484, 495, 501, 526, 541, 545, 561, 703, 738, 752, 769, 821, 850, 864, 869, 1635, 1656, 1673, 1676, 3438, 3445, 3453, 3474, 3499, 3513, 3539, 3544], "permittivity_that_each_adds": [0.04, 0.15, 0.08, 0.34, 0.01, 0.21, 0.03, 0.2, 0.05, 0.25, 0.12, 0.01, 0.23, 0.04, 0.05, 0.12, 0.02, 0.45, 0.0, 0.04, 0.01, 0.1, 0.01, 0.28, 0.01, 0.11, 0.04, 0.01, 0.0, 0.21, 0.01, 0.18, 0.13, 0.1, 0.03, 0.01, 0.02, 0.12, 0.03, 0.1, 0.0, 0.01, 0.04, 0.09, 0.03, 0.02, 0.03, 0.0, 0.0, 0.0, 0.02, 0.0, 0.01, 0.01, 0.0, 0.0, 0.02, 0.01, 0.0, 0.02, 0.0, 0.01, 0.0], "other_optical_frequencies_cm-1": [43, 67, 72, 75, 91, 127, 131, 138, 160, 169, 184, 191, 218, 224, 227, 235, 247, 254, 282, 297, 335, 344, 426, 430, 443, 450, 471, 487, 493, 507, 518, 549, 591, 595, 708, 740, 770, 773, 789, 798, 858, 873, 1638, 1665, 1669, 1678, 3441, 3448, 3480, 3487, 3504, 3530, 3543, 3582], "highest_polar_longitudinal_frequency_cm-1": 3577}, "ground_state": {"method": "r²SCAN+rVV10", "program": "dft", "energy_above_hull_meV_per_atom": 8, "magnetic_order": "ferromagnetic", "kind_of_order_is_decided_in_this_method": false}, "notes_on_the_results": {"notes": ["Of the 4.25 that the ions add to the mean permittivity, 0.45 comes from the vibration at 182 cm⁻¹ (kinetic energy 61% F, 17% Zr and 13% Cu). The lowest vibration that adds 0.1 or more is at 51 cm⁻¹ (34% F, 32% Zr, 20% Cu and 12% O), and adds 0.15. The polar vibrations' mean frequency, weighted by what each adds and taken over inverse squares, is 130 cm⁻¹. That leaves out those under 51 cm⁻¹, which together add only 0.04.", "The lowest optical vibration's kinetic energy is 78% F and 19% O, and the highest one's 93% H.", "The structure's symmetry forbids piezoelectricity.", "For comparison, the crystal was relaxed again and calculated wholly in PBEsol, with a U of 7 eV on Cu, without dispersion forces. Its volume there is 7.7% larger. Its gap on the k-mesh is then 3.07 eV. That gives a mean electronic permittivity of 2.27 and a static one of 6.47, with the lowest vibration at 39 cm⁻¹. That relaxation, and any run in PBEsol with phonons or Berry phases, count in this record's times, but not in its values.", "The remaining notes are on the crystal's structure and ground state.", "The magnetic order is undecided, since the lowest states are too close to rank with confidence.", "The gap depends on the order: in r²SCAN+rVV10 and on the same k-points, another state, with opposed spins and no net moment, has a gap that is 0.08 eV wider."]}, "run_times": {"this_property": ["r²SCAN+rVV10 finite-difference Γ-point phonons with their ground state (40 atoms, 40 k-points, spin-polarised): 12 min on 16 vCPUs (AMD EPYC).", "r²SCAN+rVV10 single point with Berry-phase polarisation, 61 runs (40 atoms, 72 k-points, spin-polarised): 20 to 91 s each on 16 vCPUs, summing to 39 min.", "HSE06 single point (40 atoms, 12 k-points, spin-polarised): 41 s on 16 vCPUs (Intel Xeon).", "HSE06 DFPT permittivity and Born charges with their ground state (40 atoms, 12 k-points, further k-points of its own for the field's response, spin-polarised): 5.8 min on 32 vCPUs (Intel Xeon).", "PBEsol+U single point, 2 runs (40 atoms, 24 k-points, spin-polarised): 12 to 20 s each on 4 vCPUs (AMD EPYC).", "PBEsol+U search for the lowest filling of the orbitals (40 atoms, 6 k-points, spin-polarised, light settings): 53 s on 4 vCPUs (AMD EPYC).", "PBEsol+U relaxation, 3 runs (40 atoms, spin-polarised): from 18 s (90 k-points, 2 steps) to 29 s (24 k-points, 9 steps) on 16 vCPUs, summing to 66 s.", "PBEsol+U single point with band energies, 3 runs (40 atoms, 90 k-points, spin-polarised): from 23 s (bands at 47 k-points) to 38 s (bands at 81 k-points) on 16 vCPUs, summing to 93 s.", "PBEsol+U DFPT Γ-point phonons, permittivity and Born charges with their ground state (40 atoms, 24 k-points, further k-points of its own for the field's response, spin-polarised): 1.9 min on 16 vCPUs (AMD EPYC).", "Together these used 18 vCPU-hours."]}}